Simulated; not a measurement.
{"formula": "AgCd2AlS4", "space_group": "I-42m", "property": "effective masses", "method": {"name": "r²SCAN without spin–orbit coupling or phonons, as the bare bands' conductivity masses, averaged over each edge's carriers at 300 K", "program": "The DFT code and BoltzTraP2 26.3.1", "known_error": "In our tests against HSE06 with spin–orbit coupling, r²SCAN's mean masses were 8% off for the electrons of 12 semiconductors and 13% off for the holes of nine, which were mostly too light."}, "notes": ["A carrier's mass is the harmonic mean over directions.", "The distance to the next band is the least at one k-point, among the states within 0.1 eV of the edge.", "Coordinates of k are in the reciprocal axes of the conventional cell.", "The remaining notes are on the crystal's structure and ground state.", "r²SCAN puts Cu's and Ag's filled d levels too high, so such a compound's gap is typically 0.6 to 1.1 eV too narrow, and can close."], "structure": {"cell": {"a": 5.821, "c": 10.988}, "sites": [["Ag", "2a", 0, 0, 0], ["Cd", "4d", 0, 0.5, 0.25], ["Al", "2b", 0, 0, 0.5], ["S", "8i", 0.227, 0.227, 0.3843]], "relaxed_in": "r²SCAN", "starting_structure": "a calculated one, made by putting other elements into a structure from the Materials Project or the Crystallography Open Database and relaxing it with the learned potential PET-OMat"}, "values": {"electron_mass_mₑ": 0.22, "electron_masses_by_direction_mₑ": {"in the ab plane": 0.22, "along c": 0.21}, "electron_density_of_states_mass_mₑ": 0.21, "effective_density_of_conduction_states_at_300_K_per_cm3": 2.4e+18, "conduction_bottom_at": "Γ", "distance_to_the_next_conduction_band_eV": 1.66, "hole_mass_mₑ": 2.2, "hole_masses_by_direction_mₑ": {"in the ab plane": 1.7, "along c": 4.9}, "hole_density_of_states_mass_mₑ": 5.4, "effective_density_of_valence_states_at_300_K_per_cm3": 3.2e+20, "valence_top_at": "near k = (0.56, 0, 0)", "distance_to_the_next_valence_band_eV": 0.2}, "ground_state": {"method": "r²SCAN", "program": "dft", "energy_above_hull_meV_per_atom": 0, "magnetic_order": "none"}, "run_times": {"this_property": ["r²SCAN single point with band energies, 3 runs (8 atoms, 75 k-points): from 6 s (bands at 38 k-points) to 8 s (bands at 1 k-point) on 4 vCPUs (AMD EPYC), summing to 21 s.", "r²SCAN single point with band energies, 4 runs (8 atoms, 75 k-points): from 11 s (bands at 202 k-points) to 28 s (bands at 320 k-points) on 16 vCPUs, summing to 76 s.", "BoltzTraP2, band interpolation and Boltzmann transport (8 atoms, 4 bands, 508 irreducible k-points): 17 s on 4 vCPUs (AMD EPYC).", "Together these used 23 vCPU-minutes."]}}